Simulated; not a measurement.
{"molecule": "Mo(CO)2(CNMe)", "what": "How dicarbonyl(methyl isocyanide)molybdenum ionises, takes up an electron and breaks into ions, in the gas", "formula": "C4H3MoNO2", "ligands": {"CO": "carbonyl", "CNMe": "methyl isocyanide"}, "about": "Each species is calculated as one molecule in vacuum, in its lowest form found. Molecules are chosen to fill series, and some have never been made.", "series": ["The ions of M(CO)2(CNMe), in the gas", "The ions of Mo(CO)2L (L neutral), in the gas", "The ions of Mo(CO)ₙ(CNMe), in the gas", "Ions by the loss of CO from M(CO)2(CNMe), in the gas", "Ions by the loss of CO from Mo(CO)2L (L neutral), in the gas", "Ions by the loss of CO from Mo(CO)ₙ(CNMe), in the gas", "Ions by the loss of CNMe from M(CO)2(CNMe), in the gas", "Ions by the loss of L from Mo(CO)2L (L neutral), in the gas", "Ions by the loss of CNMe from Mo(CO)ₙ(CNMe), in the gas"], "method": {"program": "PySCF 2.15.1, with density fitting. Our own code converges most of its orbitals, by direct minimisation, moves the atoms, and does some of its sums in a faster order.", "structures": "Relaxed in ωB97X-D3(BJ) and def2-TZVP (def2-SVP on C and H past 12 atoms), with core potentials beyond Kr, and with diffuse s and p functions for an anion. Differences of its forces gave the harmonic vibrations. Hirshfeld's charges and spins rest on spherical, spin-restricted Hartree–Fock atoms in their ground configurations, with fractional fillings.", "search": "A neutral's shapes, conformers and spins were searched with the learned potential OrbMol-v2, and then with DFT. Each ion was relaxed in its likely spins, first in def2-SVP, from the neutral's structure, from forms that the potential proposed and, with up to 8 atoms, from stretched and bent ones. It's the lowest form that any start reached, even if its bonds changed. Other isomers weren't searched for, and may lie lower.", "energies": "Differences of single points on those structures, with all electrons and scalar relativity (X2C), in x2c-TZVPPall with diffuse s, p and d functions (on H, x2c-TZVPall with a diffuse s). Each electronic state is the lowest found in ωB97X-D3(BJ), and the other methods start from it. Open shells are unrestricted, and so is a singlet where that was found to lower it. The main method is ωB97M-V, whose VV10 term is added after convergence, and B2GP-PLYP is a double hybrid. Each species has the spin that is lowest in ωB97M-V, unless all three other functionals put another lower. PBE0, and r²SCAN more so, tend to spread a hole or an extra electron too widely, which makes such ions too stable. An anion counts only if it holds its electron, in ωB97M-V and at its own structure, since the energy of one that doesn't depends on the basis.", "CCSD(T)": "On BHandHLYP's determinant of the same state, in x2c-QZVPPall with diffuse s to f functions (on H, x2c-TZVPPall with diffuse s and p). The empty orbitals are cut to the natural ones with fillings over about 10⁻⁴, and MP2 adds the rest. The valence is correlated, with the outer core of groups 1 to 12 and the filled d shell of groups 13 and 14. It isn't extrapolated to a complete basis.", "shared_terms": "Every method's value includes the same spin–orbit shift, from two-component X2C with Boettger's screening, in a split-valence basis, with 30% exact and 70% non-collinear Slater exchange, whose spin part is scaled where a transition metal's spin would otherwise change. In tests that scaling itself lowered a state by up to 0.14 eV (2% of an ionisation energy), and which states had it isn't recorded. The shift can also miss much of a degenerate level's lowering, which matters most in small radicals of heavy metals. Adiabatic values and thresholds are for 0 K, with the same unscaled zero-point energies. Vertical ones have none. An affinity is positive where the anion lies below the neutral.", "neutrals_whose_search_was_refined_in_PBE0-D3(BJ)_in_dft": ["CO", "Mo(CO)2", "CNMe"]}, "checks_against_measurements": ["On 24 measured vertical ionisation energies of transition metals' compounds (d⁰ and d¹⁰ halides and oxides, metallocenes and two carbonyls), ωB97M-V is off by a mean of 0.22 eV (2.3%), which passes the limit of 5% that was set beforehand, as do its trends. Its mean signed error is -0.7%, and its largest is 0.64 eV. Its differences between related molecules are 32% off, and 27 of the 30 that are clearly not zero have the right sign. The other methods' mean errors are PBE0-D3(BJ) 3.5% on 24, r²SCAN-D4 4.2% on 24, B2GP-PLYP-D3(BJ) 4.2% on 24, CCSD(T) 1.6% on 16.", "On 23 measured adiabatic ionisation energies of transition metals' compounds (small oxides, carbonyls, Cp compounds and three monofluorides), ωB97M-V is off by a mean of 0.22 eV (2.9%), which passes the limit of 5% that was set beforehand, as do its trends. It had no case like this one, so this counts as unchecked.", "On 36 measured adiabatic electron affinities of transition metals' compounds (mostly oxides and carbonyls, with only two halides), ωB97M-V is off by a mean of 0.20 eV (9.8%), which passes the limit of 12% that was set beforehand, as do its trends. It had no case like this one, so this counts as unchecked.", "On 14 measured vertical detachment energies (two thirds of them of metal halides' closed-shell anions), ωB97M-V is off by a mean of 0.13 eV (2.7%), but that is too few to judge. It gave no value for 1 more. Its mean signed error is -2.0%, and its largest is 0.22 eV. Its differences between related molecules are 17% off, and 5 of the 5 that are clearly not zero have the right sign. The other methods' mean errors are PBE0-D3(BJ) 11.1% on 14, r²SCAN-D4 15.0% on 14, B2GP-PLYP-D3(BJ) 5.4% on 14, CCSD(T) 1.2% on 14.", "On 16 measured thresholds of dissociative ionisation (of halomethanes, three hydrides and three carbonyls), ωB97M-V is off by a mean of 0.25 eV (2.1%), which passes the limit of 3% that was set beforehand, as do its trends. It had no case like this one, so this counts as unchecked.", "Vertical affinities and the other thresholds have no check of their own."], "check_of_the_search": "120 of these molecules, of up to 25 atoms, were drawn at random and calculated again from other starts, with twice the search. Of 63 main-group ones, 59 kept their ionisation energies and adiabatic affinity within 0.05 eV (about 0.5% of an ionisation energy), and in 1 a value changed by over 0.2 eV or only one search found the ion. Of 57 with a transition metal, 54 kept their ionisation energies and adiabatic affinity within 0.05 eV (about 0.5% of an ionisation energy), and in none a value changed by over 0.2 eV or only one search found the ion.", "check_in_a_second_code": "Psi4 1.11 repeated ωB97M-V's single points for 56 small molecules drawn at random, from its own first guess and with no search for the electronic state. Of 99 adiabatic ionisation energies and affinities, 88 agree within 0.02 eV (about 0.2% of an ionisation energy, or 1% of an affinity), and 9 differ by over 0.1 eV. In 8 of those Psi4's total energies are the higher, as they would be if it stopped in a higher state. The median difference is 0.3 meV. ", "doubts": ["Some of these results are doubtful; see the notes after them."], "ionisation": {"vertical_ionisation_energy": {"eV": {"ωB97M-V": 6.88, "PBE0-D3(BJ)": 7.07, "r²SCAN-D4": 7.1, "B2GP-PLYP-D3(BJ)": 7.24, "CCSD(T)": 7.11}, "agreement": "They agree on its sign, and span 0.36 eV (5% of ωB97M-V's).", "of_which_eV": {"spin–orbit": 0.0}}, "adiabatic_ionisation_energy": {"eV": {"ωB97M-V": 6.58, "PBE0-D3(BJ)": 6.92, "r²SCAN-D4": 7.04, "B2GP-PLYP-D3(BJ)": 7.1, "CCSD(T)": 6.94}, "agreement": "They agree on its sign, and span 0.52 eV (8% of ωB97M-V's).", "of_which_eV": {"zero-point": 0.0, "spin–orbit": 0.0}}, "the_ion's_relaxation_from_the_neutral's_structure_in_ωB97M-V_eV": -0.3, "the_orbital_that_is_emptied_in_ωB97M-V": {"percent_on": {"Mo 4d": 71, "N 2p": 10, "O 2p": 9, "C 2p": 8}, "rms_radius_Å": 1.8, "without_that_electron_it_is_a": "doublet"}}, "attachment": {"vertical_electron_affinity": {"eV": {"ωB97M-V": 0.59, "PBE0-D3(BJ)": 0.77, "r²SCAN-D4": 0.83, "B2GP-PLYP-D3(BJ)": 0.78, "CCSD(T)": 0.81}, "agreement": "They agree on its sign, and span 0.24 eV (41% of ωB97M-V's).", "of_which_eV": {"spin–orbit": 0.01}}, "adiabatic_electron_affinity": {"eV": {"ωB97M-V": 0.78, "PBE0-D3(BJ)": 0.98, "r²SCAN-D4": 1.09, "B2GP-PLYP-D3(BJ)": 1.06, "CCSD(T)": 1.1}, "agreement": "They agree on its sign, and span 0.32 eV (41% of ωB97M-V's).", "of_which_eV": {"zero-point": 0.01, "spin–orbit": 0.01}}, "anion's_vertical_detachment_energy": {"eV": {"ωB97M-V": 0.94, "PBE0-D3(BJ)": 1.11, "r²SCAN-D4": 1.17, "B2GP-PLYP-D3(BJ)": 1.13, "CCSD(T)": 1.16}, "agreement": "They agree on its sign, and span 0.23 eV (24% of ωB97M-V's).", "of_which_eV": {"spin–orbit": 0.01}}, "the_ion's_relaxation_from_the_neutral's_structure_in_ωB97M-V_eV": -0.17, "the_extra_electron's_orbital_in_the_relaxed_anion_in_ωB97M-V": {"percent_on": {"Mo 5s": 50, "C 2p": 9, "C 2s": 8, "Mo 4d": 7, "beyond the free atoms' filled and partly filled shells": 24}, "rms_radius_Å": 2.4, "without_that_electron_it_is_a": "singlet"}}, "breaking": {"a_threshold_is": "The least energy that an electron has to bring, for two parts at rest in their lowest forms. An ion can appear later than that, since no barrier or rate of breaking is calculated, and attachment happens only at the molecule's resonances, which aren't calculated either. A negative threshold means that the step gives out energy. To break a bond into neutrals or an ion pair, an electron usually has to excite the molecule first, which can take several eV more than the energy given. Only the breaks that are listed were calculated, and another, such as one within a ligand or the loss of H2 or HX, may need less.", "breaks": [{"parts": [{"species": "Mo(CO)(CNMe)", "name": "carbonyl(methyl isocyanide)molybdenum", "spins": {"Mo(CO)(CNMe)": "triplet", "Mo(CO)(CNMe)⁺": "sextet", "Mo(CO)(CNMe)⁻": "doublet"}, "in_ωB97M-V_eV": {"adiabatic ionisation energy": 5.39, "adiabatic electron affinity": 0.9}}, {"species": "CO", "name": "carbon monoxide", "spins": {"CO": "singlet", "CO⁺": "doublet"}, "in_ωB97M-V_eV": {"adiabatic ionisation energy": 14.21}, "notes": ["No form of CO⁻ was found that holds its electron and lies less than 1 eV above CO, in ωB97X-D3(BJ) and without zero-point energy."]}], "thresholds": [{"bond dissociation energy at 0 K": "Mo(CO)2(CNMe) → Mo(CO)(CNMe) + CO", "eV": {"ωB97M-V": 2.34, "PBE0-D3(BJ)": 2.65, "r²SCAN-D4": 2.73, "B2GP-PLYP-D3(BJ)": 2.79, "CCSD(T)": 2.5}, "agreement": "They agree on its sign, and span 0.45 eV (19% of ωB97M-V's).", "of_which_eV": {"zero-point": -0.11, "spin–orbit": 0.0}}, {"dissociative ionisation": "e⁻ + Mo(CO)2(CNMe) → Mo(CO)(CNMe)⁺ + CO + 2 e⁻", "eV": {"ωB97M-V": 7.72, "PBE0-D3(BJ)": 8.47, "r²SCAN-D4": 8.78, "B2GP-PLYP-D3(BJ)": 8.64, "CCSD(T)": 8.13}, "agreement": "They agree on its sign, and span 1.06 eV (14% of ωB97M-V's).", "of_which_eV": {"zero-point": -0.12, "spin–orbit": 0.0}, "dissociation_energy_of_Mo(CO)2(CNMe)⁺_into_these_in_ωB97M-V_eV": 1.15}, {"dissociative ionisation": "e⁻ + Mo(CO)2(CNMe) → Mo(CO)(CNMe) + CO⁺ + 2 e⁻", "eV": {"ωB97M-V": 16.55, "PBE0-D3(BJ)": 16.63, "r²SCAN-D4": 16.56, "B2GP-PLYP-D3(BJ)": 16.81, "CCSD(T)": 16.5}, "agreement": "They agree on its sign, and span 0.31 eV (2% of ωB97M-V's).", "of_which_eV": {"zero-point": -0.11, "spin–orbit": 0.0}, "dissociation_energy_of_Mo(CO)2(CNMe)⁺_into_these_in_ωB97M-V_eV": 9.98}, {"dissociative attachment": "e⁻ + Mo(CO)2(CNMe) → Mo(CO)(CNMe)⁻ + CO", "eV": {"ωB97M-V": 1.43, "PBE0-D3(BJ)": 1.58, "r²SCAN-D4": 1.51, "B2GP-PLYP-D3(BJ)": 1.67, "CCSD(T)": 1.19}, "agreement": "They agree on its sign, and span 0.48 eV (34% of ωB97M-V's).", "of_which_eV": {"zero-point": -0.13, "spin–orbit": 0.0}, "dissociation_energy_of_Mo(CO)2(CNMe)⁻_into_these_in_ωB97M-V_eV": 2.21}, {"ion pair": "e⁻ + Mo(CO)2(CNMe) → Mo(CO)(CNMe)⁻ + CO⁺ + e⁻", "eV": {"ωB97M-V": 15.65, "PBE0-D3(BJ)": 15.55, "r²SCAN-D4": 15.35, "B2GP-PLYP-D3(BJ)": 15.7, "CCSD(T)": 15.19}, "agreement": "They agree on its sign, and span 0.51 eV (3% of ωB97M-V's).", "of_which_eV": {"zero-point": -0.13, "spin–orbit": 0.0}}]}, {"parts": [{"species": "Mo(CO)2", "name": "dicarbonylmolybdenum", "spins": {"Mo(CO)2": "triplet", "Mo(CO)2⁺": "sextet", "Mo(CO)2⁻": "doublet"}, "in_ωB97M-V_eV": {"adiabatic ionisation energy": 6.62, "adiabatic electron affinity": 1.09}}, {"species": "CNMe", "name": "methyl isocyanide", "spins": {"CNMe": "singlet", "CNMe⁺": "doublet", "CNMe⁻": "doublet"}, "in_ωB97M-V_eV": {"adiabatic ionisation energy": 11.43, "adiabatic electron affinity, to CNMe⁻ (as loosely held pieces)": -0.23}, "notes": ["CNMe⁻ has 1 stretched or broken N–C bond (3.40 Å). Without the long bond, its pieces are CN (Hirshfeld charge -0.92) and CH3 (Hirshfeld charge -0.08).", "In the search's def2-SVP, the lowest form with the neutral's bonds is a doublet 0.9 eV higher, which may not be a minimum."]}], "thresholds": [{"bond dissociation energy at 0 K": "Mo(CO)2(CNMe) → Mo(CO)2 + CNMe", "eV": {"ωB97M-V": 2.3, "PBE0-D3(BJ)": 2.63, "r²SCAN-D4": 2.69, "B2GP-PLYP-D3(BJ)": 2.75, "CCSD(T)": 2.55}, "agreement": "They agree on its sign, and span 0.45 eV (20% of ωB97M-V's).", "of_which_eV": {"zero-point": -0.08, "spin–orbit": 0.0}}, {"dissociative ionisation": "e⁻ + Mo(CO)2(CNMe) → Mo(CO)2⁺ + CNMe + 2 e⁻", "eV": {"ωB97M-V": 8.92, "PBE0-D3(BJ)": 9.7, "r²SCAN-D4": 10.01, "B2GP-PLYP-D3(BJ)": 9.88, "CCSD(T)": 9.36}, "agreement": "They agree on its sign, and span 1.09 eV (12% of ωB97M-V's).", "of_which_eV": {"zero-point": -0.12, "spin–orbit": 0.0}, "dissociation_energy_of_Mo(CO)2(CNMe)⁺_into_these_in_ωB97M-V_eV": 2.35}, {"dissociative ionisation": "e⁻ + Mo(CO)2(CNMe) → Mo(CO)2 + CNMe⁺ + 2 e⁻", "eV": {"ωB97M-V": 13.74, "PBE0-D3(BJ)": 13.81, "r²SCAN-D4": 13.75, "B2GP-PLYP-D3(BJ)": 14.02, "CCSD(T)": 13.81}, "agreement": "They agree on its sign, and span 0.28 eV (2% of ωB97M-V's).", "of_which_eV": {"zero-point": -0.08, "spin–orbit": 0.0}, "dissociation_energy_of_Mo(CO)2(CNMe)⁺_into_these_in_ωB97M-V_eV": 7.16}, {"dissociative attachment": "e⁻ + Mo(CO)2(CNMe) → Mo(CO)2⁻ + CNMe", "eV": {"ωB97M-V": 1.21, "PBE0-D3(BJ)": 1.36, "r²SCAN-D4": 1.3, "B2GP-PLYP-D3(BJ)": 1.41, "CCSD(T)": 1.09}, "agreement": "They agree on its sign, and span 0.32 eV (26% of ωB97M-V's).", "of_which_eV": {"zero-point": -0.09, "spin–orbit": -0.01}, "dissociation_energy_of_Mo(CO)2(CNMe)⁻_into_these_in_ωB97M-V_eV": 1.99}, {"dissociative attachment": "e⁻ + Mo(CO)2(CNMe) → Mo(CO)2 + CNMe⁻ (as loosely held pieces)", "eV": {"ωB97M-V": 2.53, "PBE0-D3(BJ)": 2.94, "r²SCAN-D4": 2.79, "B2GP-PLYP-D3(BJ)": 2.93, "CCSD(T)": 2.71}, "agreement": "They agree on its sign, and span 0.41 eV (16% of ωB97M-V's).", "of_which_eV": {"zero-point": -0.33, "spin–orbit": 0.0}, "dissociation_energy_of_Mo(CO)2(CNMe)⁻_into_these_in_ωB97M-V_eV": 3.31}, {"ion pair": "e⁻ + Mo(CO)2(CNMe) → Mo(CO)2⁺ + CNMe⁻ (as loosely held pieces) + e⁻", "eV": {"ωB97M-V": 9.16, "PBE0-D3(BJ)": 10.02, "r²SCAN-D4": 10.11, "B2GP-PLYP-D3(BJ)": 10.05, "CCSD(T)": 9.52}, "agreement": "They agree on its sign, and span 0.95 eV (10% of ωB97M-V's).", "of_which_eV": {"zero-point": -0.37, "spin–orbit": 0.0}}]}], "notes": ["In ωB97M-V the lowest dissociative ionisation here is e⁻ + Mo(CO)2(CNMe) → Mo(CO)(CNMe)⁺ + CO + 2 e⁻, at 7.72 eV. It's the lowest in the other methods too.", "In ωB97M-V the lowest dissociative attachment here is e⁻ + Mo(CO)2(CNMe) → Mo(CO)2⁻ + CNMe, at 1.21 eV. It's the lowest in the other methods too."]}, "structures": [{"species": "Mo(CO)2(CNMe)", "spin": "singlet", "spins_relaxed": ["singlet", "triplet", "quintet"], "starts_relaxed": {"by the learned potential": 74, "by DFT": 7}, "in_ωB97X-D3(BJ)": {"parts": [{"part": "Mo", "count": 1, "Hirshfeld_charge_e": 0.45}, {"part": "CO", "count": 2, "distances_Å": {"Mo–C": 1.893}, "Hirshfeld_charge_e": -0.23}, {"part": "CNMe", "count": 1, "distances_Å": {"Mo–C": 1.962}, "Hirshfeld_charge_e": 0.0}], "angles_degrees": {"C–Mo–C": [86, 87]}, "zero_point_energy_eV": 1.756, "atoms_Å": "Mo 0.000 0.000 0.000; C 1.055 -1.531 -0.355; O 1.717 -2.445 -0.623; C -0.773 -0.319 -1.699; O -1.192 -0.517 -2.762; C 1.377 1.037 -0.938; N 2.202 1.638 -1.519; C 3.182 2.150 -2.408; H 4.096 1.556 -2.338; H 3.414 3.186 -2.155; H 2.810 2.110 -3.434"}}, {"species": "Mo(CO)2(CNMe)⁺", "spin": "doublet", "⟨S²⟩_in_ωB97M-V": 0.76, "spins_relaxed": ["doublet", "quartet"], "electronic_energies_of_other_low_spins_over_this_one_eV": {"quartet": {"ωB97M-V": 0.13, "PBE0-D3(BJ)": 0.26, "r²SCAN-D4": 0.38, "B2GP-PLYP-D3(BJ)": 0.33}}, "starts_relaxed": {"by the learned potential": 56, "by DFT": 4}, "in_ωB97X-D3(BJ)": {"parts": [{"part": "Mo", "count": 1, "Hirshfeld_charge_e": 0.72, "Hirshfeld_spin": 0.79}, {"part": "CO", "count": 2, "distances_Å": {"Mo–C": 1.949}, "Hirshfeld_charge_e": 0.0, "Hirshfeld_spin": 0.06}, {"part": "CNMe", "count": 1, "distances_Å": {"Mo–C": 2.051}, "Hirshfeld_charge_e": 0.29, "Hirshfeld_spin": 0.1}], "angles_degrees": {"C–Mo–C": [80, 89]}, "zero_point_energy_eV": 1.759, "atoms_Å": "Mo 0.000 0.000 0.000; C 0.980 -1.667 -0.238; O 1.550 -2.630 -0.440; C -0.702 -0.559 -1.730; O -1.056 -0.914 -2.750; C 1.514 0.995 -0.962; N 2.369 1.534 -1.518; C 3.432 2.186 -2.221; H 3.059 2.501 -3.195; H 4.251 1.478 -2.347; H 3.762 3.050 -1.645"}}, {"species": "Mo(CO)2(CNMe)⁻", "spin": "doublet", "⟨S²⟩_in_ωB97M-V": 0.76, "spins_relaxed": ["doublet", "quartet"], "starts_relaxed": {"by the learned potential": 52, "by DFT": 6}, "in_ωB97X-D3(BJ)": {"parts": [{"part": "Mo", "count": 1, "Hirshfeld_charge_e": -0.11, "Hirshfeld_spin": 0.93}, {"part": "CO", "count": 2, "distances_Å": {"Mo–C": 1.898}, "Hirshfeld_charge_e": -0.3, "Hirshfeld_spin": 0.02}, {"part": "CNMe", "count": 1, "distances_Å": {"Mo–C": 1.897}, "Hirshfeld_charge_e": -0.29, "Hirshfeld_spin": 0.02}], "angles_degrees": {"C–Mo–C": [81, 84, 85]}, "zero_point_energy_eV": 1.744, "atoms_Å": "Mo 0.000 0.000 0.000; C 1.027 -1.594 -0.078; O 1.672 -2.563 -0.169; C -0.137 -0.340 -1.864; O -0.183 -0.575 -3.008; C 1.614 0.881 -0.466; N 2.656 1.445 -0.764; C 2.861 2.321 -1.896; H 3.724 1.980 -2.477; H 3.075 3.338 -1.551; H 1.986 2.351 -2.556"}}], "notes_on_the_results": {"doubts": ["ωB97M-V is 0.46 eV from CCSD(T) for e⁻ + Mo(CO)2(CNMe) → Mo(CO)(CNMe)⁻ + CO⁺ + e⁻ (and over 0.35 eV for the adiabatic ionisation energy and 3 more thresholds), so the main value is unsure.", "CCSD(T) is unsure, since its triples move it by 1.12 eV for e⁻ + Mo(CO)2(CNMe) → Mo(CO)2⁺ + CNMe + 2 e⁻ (and over 0.6 eV for 2 more thresholds).", "The quartet of Mo(CO)2(CNMe)⁺ lies too close to its doublet to be sure of its spin.", "The quintet of Mo(CO)(CNMe) lies too close to its triplet to be sure of its spin.", "In the reference determinant of B2GP-PLYP-D3(BJ), Mo(CO)(CNMe)⁻ is a mixture of spins (⟨S²⟩ is 1.09, against 0.75 for a pure doublet), which makes B2GP-PLYP-D3(BJ) less sure.", "The singlet of Mo(CO)2 lies too close to its triplet to be sure of its spin."]}, "run_times": ["search over shapes, conformers and spins, with the learned potential OrbMol-v2, 2 runs (9 to 11 atoms): 66 to 77 s each on 4 vCPUs (AMD EPYC, Intel Xeon).", "ωB97X-D3(BJ) relaxations of a neutral species, with its vibrations, and its single points in four functionals and with spin–orbit coupling, and its ions at that structure, its Hartree–Fock orbitals and its dipole in small fields, in PySCF, 2 runs (9 to 11 atoms): 1,612 to 1,690 s each on 8 vCPUs (AMD EPYC).", "CCSD(T) in a quadruple-zeta basis, in PySCF, 6 runs (11 atoms): 740 to 9,571 s each on 32 vCPUs (AMD EPYC, Intel Xeon).", "search over the ions' shapes, conformers and spins, with the learned potential OrbMol-v2, 4 runs (5 to 11 atoms): 18 to 96 s each on 4 vCPUs (AMD EPYC, Intel Xeon).", "ωB97X-D3(BJ) relaxations of a cation, with its vibrations, and its single points in four functionals and with spin–orbit coupling, in PySCF, 2 runs (9 to 11 atoms): 843 to 1,835 s each on 8 vCPUs (AMD EPYC).", "ωB97X-D3(BJ) relaxations of an anion, with its vibrations, and its single points in four functionals and with spin–orbit coupling, in PySCF, 2 runs (9 to 11 atoms): 1,652 to 3,154 s each on 8 vCPUs (AMD EPYC).", "CCSD(T) in a quadruple-zeta basis, in PySCF, 12 runs (5 to 9 atoms): 357 to 2,834 s each on 16 vCPUs (AMD EPYC, Intel Xeon).", "ωB97X-D3(BJ) relaxations of a neutral species, with its vibrations, and its single points in four functionals and with spin–orbit coupling, and its ions at that structure, its Hartree–Fock orbitals and its dipole in small fields, in PySCF, 3 runs (2 to 6 atoms): 21 to 993 s each on 4 vCPUs (AMD EPYC).", "CCSD(T) in a quadruple-zeta basis, in PySCF, 5 runs (2 to 6 atoms): 7 to 83 s each on 4 vCPUs (AMD EPYC, Intel Xeon).", "ωB97X-D3(BJ) relaxations of a cation, with its vibrations, and its single points in four functionals and with spin–orbit coupling, in PySCF, 3 runs (2 to 6 atoms): 26 to 867 s each on 4 vCPUs (AMD EPYC, Intel Xeon).", "ωB97X-D3(BJ) relaxations of an anion, in PySCF (2 atoms): 14 s on 4 vCPUs (AMD EPYC).", "ωB97X-D3(BJ) relaxations of an anion, with its vibrations, and its single points in four functionals and with spin–orbit coupling, in PySCF, 2 runs (5 to 6 atoms): 338 to 1,333 s each on 4 vCPUs (AMD EPYC)."]}